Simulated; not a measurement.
{"formula": "Mn2Al3", "space_group": "P4_132", "property": "core-level shift in X-ray photoemission", "of": {"line": "Mn 2p", "reference": "ferromagnetic MnP, in space group 62"}, "method": {"name": "r²SCAN without spin–orbit coupling, with a core electron lifted to the Fermi level on one atom in a supercell of 80 atoms, and the valence electrons relaxed (ΔSCF). Our own script subtracts the reference crystal's result", "program": "VASP 6.6.1", "known_error": "Our only tests on magnets were ten lines of Fe, Co, Ni, NiO, Co₃Sn₂S₂, CuBi₂O₄ and VN (to which r²SCAN gives moments), of which divalent Cu's lay 1.5 eV below the measured one, and the others from 0.7 below to 0.4 above, while in ionic oxides without moments most lines were about 1 eV too high."}, "notes": ["A positive shift is a higher binding energy than the reference's. The initial-state part is from the level's depth in the ground state, and the screening part is positive where the hole is screened less well than in the reference. Satellites, vibrations and surfaces are left out.", "The level's depth is from the crystal's own cell, and the screening part from two runs of the supercell with the same settings, with the hole and without. There the hole's atom is a species of its own, and the others may have softer PAW files.", "The reference was calculated at its measured structure.", "The remaining notes are on the crystal's structure and ground state.", "r²SCAN can give a metal moments that are too large, or that the real one lacks, and can choose the wrong order."], "caution": "Some of these results are doubtful; see the notes after them.", "values": {"binding_energy_from_the_fermi_level_eV": 638.53, "binding_energy_shift_eV": -0.17, "initial_state_part_eV": -0.38, "screening_part_eV": 0.21, "counted_from": "the Fermi level", "reference_counted_from": "the Fermi level"}, "structure": {"cell": {"a": 6.538}, "sites": [["Mn", "8c", 0.0638, 0.0638, 0.0638], ["Al", "12d", 0.125, 0.2011, 0.4511]], "relaxed_in": "r²SCAN", "starting_structure": "a calculated one from the Materials Project"}, "ground_state": {"method": "r²SCAN", "program": "our DFT code", "energy_above_hull_meV_per_atom": 92, "magnetic_order": "antiferromagnetic"}, "notes_on_the_results": {"notes": ["The spins were started in the crystal's antiferromagnetic order. The calculated moment on Mn, if it is real, would split the line into a multiplet. That is left out, since the level is averaged over both spins, so a spectrum's tallest peak may lie elsewhere. The hole changes its atom's valence moment from 2.7 to 2.1 μB. A real line then has satellites, and this is the energy of its best screened part.", "In the reference, the hole changes its atom's moment from 1.9 to 0.3 μB, which is part of the screening there.", "The remaining notes are on the crystal's structure and ground state.", "In its magnetic order, a distortion strains the crystal by up to 0.9% and shifts atoms by up to 0.04 Å, which is averaged out in the structure that is given."]}, "run_times": {"this_property": ["VASP, r²SCAN ground state with its core levels, 2 runs (spin-polarised): 4.5 min (8 atoms, 896 k-points) and 31 min (40 atoms, 160 k-points) on 16 vCPUs.", "VASP, r²SCAN ΔSCF core-level binding energy from a ground state and a core-hole run, 2 runs (spin-polarised): 39 min (32 atoms, 4×4×4 k-mesh) and 2.0 h (80 atoms, 3×3×3 k-mesh) on 16 vCPUs (Intel Xeon).", "Together these used 52 vCPU-hours.", "Its runs, timed or not, include those on its reference."]}}